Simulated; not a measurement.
{"formula": "C16H22Cl2N2O6PdS2", "space_group": "P-1", "property": "electric field gradients and quadrupole couplings", "method": {"name": "r²SCAN+rVV10", "program": "dft", "known_error": "In our tests on 74 crystals, 83 quadrupole couplings of various elements lay typically 10% from the measured ones, and within 25% four times in five, though small ones can be far off."}, "notes": ["The gradients are for atoms at rest. Vzz is the tensor's principal value of largest size. A coupling is the size of eQVzz/h, for the isotope's tabulated quadrupole moment Q (Stone, IAEA, INDC(NDS)-0833, 2021). A site's number counts its element's sites in the structure's order.", "Our tests had no ²H, and no ¹⁴N in a molecule. Where water or a CH₃, NH₃ or NH₄ group turns, a measured coupling is an average, and can be far smaller.", "The remaining notes are on the crystal's structure and ground state.", "In a crystal of molecules, the gap in r²SCAN+rVV10 was typically 35 to 45% narrower than by G₀W₀ in our tests."], "caution": "Some of these results are doubtful; see the notes after them.", "values": {"sites": {"N": {"Vzz_1e21_V_per_m2": -3.94, "asymmetry": 0.09, "isotope": "14N", "quadrupole_coupling_size_MHz": 1.95, "highest_NQR_line_MHz": 1.5}, "H1": {"Vzz_1e21_V_per_m2": 2.79, "asymmetry": 0.05, "isotope": "2H", "quadrupole_coupling_size_MHz": 0.193, "highest_NQR_line_MHz": 0.147}, "H2": {"Vzz_1e21_V_per_m2": 1.71, "asymmetry": 0.17, "isotope": "2H", "quadrupole_coupling_size_MHz": 0.118, "highest_NQR_line_MHz": 0.094}, "H3": {"Vzz_1e21_V_per_m2": 2.77, "asymmetry": 0.04, "isotope": "2H", "quadrupole_coupling_size_MHz": 0.192, "highest_NQR_line_MHz": 0.146}, "H4": {"Vzz_1e21_V_per_m2": 2.78, "asymmetry": 0.05, "isotope": "2H", "quadrupole_coupling_size_MHz": 0.192, "highest_NQR_line_MHz": 0.146}, "H5": {"Vzz_1e21_V_per_m2": 2.71, "asymmetry": 0.04, "isotope": "2H", "quadrupole_coupling_size_MHz": 0.187, "highest_NQR_line_MHz": 0.142}, "H6": {"Vzz_1e21_V_per_m2": 2.78, "asymmetry": 0.03, "isotope": "2H", "quadrupole_coupling_size_MHz": 0.192, "highest_NQR_line_MHz": 0.146}, "H7": {"Vzz_1e21_V_per_m2": 2.77, "asymmetry": 0.04, "isotope": "2H", "quadrupole_coupling_size_MHz": 0.192, "highest_NQR_line_MHz": 0.146}, "H8": {"Vzz_1e21_V_per_m2": 2.76, "asymmetry": 0.03, "isotope": "2H", "quadrupole_coupling_size_MHz": 0.191, "highest_NQR_line_MHz": 0.145}, "H9": {"Vzz_1e21_V_per_m2": 2.77, "asymmetry": 0.03, "isotope": "2H", "quadrupole_coupling_size_MHz": 0.191, "highest_NQR_line_MHz": 0.145}, "H10": {"Vzz_1e21_V_per_m2": 2.85, "asymmetry": 0.02, "isotope": "2H", "quadrupole_coupling_size_MHz": 0.197, "highest_NQR_line_MHz": 0.149}, "H11": {"Vzz_1e21_V_per_m2": 2.75, "asymmetry": 0.08, "isotope": "2H", "quadrupole_coupling_size_MHz": 0.19, "highest_NQR_line_MHz": 0.146}, "Pd": {"Vzz_1e21_V_per_m2": null}, "C1": {"Vzz_1e21_V_per_m2": 3.37, "asymmetry": 0.71}, "C2": {"Vzz_1e21_V_per_m2": 3.25, "asymmetry": 0.94}, "C3": {"Vzz_1e21_V_per_m2": 2.36, "asymmetry": 0.38}, "C4": {"Vzz_1e21_V_per_m2": 2.35, "asymmetry": 0.07}, "C5": {"Vzz_1e21_V_per_m2": 2.32, "asymmetry": 0.07}, "C6": {"Vzz_1e21_V_per_m2": -3.35, "asymmetry": 0.97}, "C7": {"Vzz_1e21_V_per_m2": 4.36, "asymmetry": 0.11}, "C8": {"Vzz_1e21_V_per_m2": 3.06, "asymmetry": 0.08}, "O1": {"Vzz_1e21_V_per_m2": 16.6, "asymmetry": 0.11, "isotope": "17O", "quadrupole_coupling_size_MHz": 10.3, "highest_NQR_line_MHz": 3.08}, "O2": {"Vzz_1e21_V_per_m2": -14.7, "asymmetry": 0.06, "isotope": "17O", "quadrupole_coupling_size_MHz": 9.11, "highest_NQR_line_MHz": 2.73}, "O3": {"Vzz_1e21_V_per_m2": 12.0, "asymmetry": 0.21, "isotope": "17O", "quadrupole_coupling_size_MHz": 7.44, "highest_NQR_line_MHz": 2.21}, "S": {"Vzz_1e21_V_per_m2": -20.8, "asymmetry": 0.4, "isotope": "33S", "quadrupole_coupling_size_MHz": 34.9, "highest_NQR_line_MHz": 17.9}, "Cl": {"Vzz_1e21_V_per_m2": 18.7, "asymmetry": 0.12, "Vzz_axis": "towards a neighbouring Pd", "isotope": "35Cl", "quadrupole_coupling_size_MHz": 37.0, "highest_NQR_line_MHz": 18.5}}}, "structure": {"cell": {"a": 4.607, "b": 9.832, "c": 12.41, "alpha": 105.46, "beta": 94.81, "gamma": 92.29}, "sites": [["N", "2i", 0.1899, 0.9955, 0.8582], ["H", "2i", 0.1003, 0.1647, 0.2401], ["H", "2i", 0.0932, 0.7462, 0.394], ["H", "2i", 0.2985, 0.6351, 0.7284], ["H", "2i", 0.27, 0.8321, 0.227], ["H", "2i", 0.3548, 0.553, 0.8941], ["H", "2i", 0.3249, 0.531, 0.5866], ["H", "2i", 0.384, 0.3732, 0.8982], ["H", "2i", 0.3061, 0.53, 0.1303], ["H", "2i", 0.3544, 0.4247, 0.3162], ["H", "2i", 0.4769, 0.9896, 0.4128], ["H", "2i", 0.4993, 0.154, 0.9438], ["Pd", "1a", 0, 0, 0], ["C", "2i", 0.0591, 0.8101, 0.5535], ["C", "2i", 0.0813, 0.9082, 0.7595], ["C", "2i", 0.1947, 0.9106, 0.6598], ["C", "2i", 0.4102, 0.5513, 0.6743], ["C", "2i", 0.4565, 0.4545, 0.8596], ["C", "2i", 0.42, 0.0859, 0.8621], ["C", "2i", 0.43, 0.0053, 0.6632], ["C", "2i", 0.4548, 0.9068, 0.2339], ["O", "2i", 0.0101, 0.3692, 0.7079], ["O", "2i", 0.1366, 0.2777, 0.4474], ["O", "2i", 0.1738, 0.8268, 0.4639], ["S", "2i", 0.3428, 0.3912, 0.7128], ["Cl", "2i", 0.0283, 0.2447, 0.0479]], "relaxed_in": "r²SCAN+rVV10", "starting_structure": "a measured one from the Crystallography Open Database"}, "ground_state": {"method": "r²SCAN+rVV10", "program": "dft", "energy_above_hull_meV_per_atom": 232, "magnetic_order": "none"}, "notes_on_the_results": {"notes": ["In 10²¹ V/m², Vzz comes out as −9.87 (asymmetry 0.05) at Pd. That isn't given as a value, since it's what is left of large parts that cancel, on which our codes have disagreed.", "By Löwdin's projections, Cl's p orbital along the axis of Vzz holds 1.64 electrons, and the two across it 1.95 each on average. These counts move charge from anions to cations, so they compare only between sites with like neighbours, and to about 0.03 electron. In our tests such counts followed large changes of a gradient, but not always those of about 10%.", "Where the asymmetry is near 1, Vzz's sign and axis say little.", "The remaining notes are on the crystal's structure and ground state.", "Its volume ends 8% smaller than in the measured structure from which it began. The calculation leaves out thermal and zero-point expansion."]}, "run_times": {"this_property": ["r²SCAN+rVV10 single point with electric field gradients (51 atoms, 84 k-points): 27 s on 16 vCPUs (AMD EPYC).", "r²SCAN+rVV10 single point (51 atoms, 84 k-points): 33 s on 16 vCPUs (AMD EPYC).", "Together these used 16 vCPU-minutes."]}}